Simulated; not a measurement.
{"material": "amorphous SiO₂/largely crystalline HfO₂ with an oxide layer of 75% Sc and 25% Ge", "family": "dipole layers between amorphous silica and largely crystalline hafnia", "design": {"dopant": "Ge", "codopant": "Sc", "share": 75}, "added_cations_1e14_per_cm2": {"Ge": 1.81, "Sc": 5.44}, "method": "Learned potentials made this structure. NEP89 quenched the two films, and PET-MAD relaxed them, and then, with every mass set to 25 u, melted the middle of the stack at 5000 K, held it at 3200 K for 4.5 ps, cooled it to 1400 K in 9 ps and then to 100 K, and relaxed it. r²SCAN at 500 eV (PAW, Γ point, dipole correction) then relaxed it for up to 12 steps, towards 0.12 eV/Å. Atoms tagged 0 stayed where the potentials put them, and those tagged 2 moved as one body. The undoped stacks' and crystalline oxides' values were calculated beforehand in the DFT code, with the same PAW files. A threshold shift is the vacuum step of a blank, which is the same stack with a layer of HfO₂, less this stack's.", "check_against_measurements": "This method missed its check: for six elements, differences between mean shifts were 0.32 V off, where 0.25 was allowed and predicting no change gives 0.44. That supports a large change's direction, and not its size. The other quantities are unchecked. No measured shift was compared for Ge. Measured with Sc alone, in other stacks: −0.05 V for a whole film of its oxide, with fixed charge taken out (Adachi et al., ECS Transactions 11(4), 157, 2007).", "limits": "There is no silicon channel, gate metal or fixed charge, and the layer was put at the interface by hand. The potentials have no explicit long-range electrostatics. PET-MAD's energies favour large dipoles more than r²SCAN's do, so it probably exaggerates differences between layers. The slab's free faces can set its gap. The melt's height is fixed by an assumed volume for each oxide, which the added thickness mostly repeats.", "note": "This is one small glass. Its step scatters from glass to glass by 0.6 to 1.2 V, depending on the layer, so only the mean of many is a prediction. A state's shares are as the DFT code divides it among the atoms, and another division would give other shares.", "zero_of_the_shifts": "The blank only adds HfO₂ to HfO₂, which should shift nothing, yet its vacuum step lies 0.26 ± 0.05 V from that of the stack with no layer, for an unknown cause. So the zero of these shifts is unsure by about that much, and those from the blank were mostly more negative than the measured ones. This layer's mean shift is negative from the blank and positive from the stack with no layer, so the calculation doesn't show which way it moves a threshold.", "threshold_shift_of_all_cells_V": {"mean": -0.05, "standard_error": 0.074, "cells": 128, "mean_from_the_stack_with_no_layer": 0.215}, "r2SCAN": {"vacuum_step_hafnia_less_silica_eV": -0.758, "slab_gap_eV": 3.563, "highest_filled_state_shares": {"Si": 0.0, "O": 0.94, "Hf": 0.04, "Sc": 0.02, "Ge": 0.0}, "lowest_empty_state_shares": {"Si": 0.03, "O": 0.49, "Hf": 0.01, "Sc": 0.13, "Ge": 0.34}, "threshold_shift_V": -0.614, "largest_force_left_eV_per_angstrom": 1.179, "dopants": {"Ge": {"effective_coordination_number": 4.0, "oxygen_bond_angstrom": 1.773, "share_of_its_oxygens_on_Si": 0.62, "share_of_its_oxygens_on_Hf": 0.5}, "Sc": {"effective_coordination_number": 4.67, "oxygen_bond_angstrom": 2.063, "share_of_its_oxygens_on_Si": 0.42, "share_of_its_oxygens_on_Hf": 0.67}}, "Si_O_Si_bridges": 40, "oxygens_on_one_Si": 16, "O_O_bonds": 0}, "structure_from_the_learned_potentials": {"cell_angstrom": [10.5, 10.5, 29.0], "elements": "Si Si Si O Si O Si O O O O Si Si Si Si O O Si O Si Si O O Si O Si O O Si O O Si O Si O Si Si O Si Si Si O O O O O O O O Si O O O O Si O O O O O O O O O O O O O O O O O O Hf Hf O O O O O O O O O Hf O O O O O O O O Hf O O O Hf O Hf O O Hf O Hf Hf Hf O O O Hf O O Hf Hf O O Hf O O Hf Hf O O O Hf Hf O O Hf Hf O Hf O O O O Hf Hf O O Hf O O Sc O O O O Sc O O Ge O O Sc O Sc Sc O O Ge O O Sc", "tags": "101111000111011101011101101001101000010001110000010101001001000001010111211112112111222122212111221211221122222222112222112121111211212112121221111111111111111111111", "positions_angstrom": [[2.927, 7.13, 11.479], [4.583, 10.281, 6.406], [5.582, 6.252, 11.287], [9.342, 2.223, 12.438], [6.328, 0.001, 15.375], [8.486, 3.854, 10.395], [7.96, 3.932, 8.792], [3.571, 0.845, 5.648], [2.392, 4.998, 7.91], [1.106, 0.682, 11.368], [5.952, 6.996, 9.911], [8.133, 7.424, 11.978], [2.43, 1.911, 6.165], [2.528, 10.332, 11.446], [4.51, 3.321, 10.662], [3.205, 0.501, 10.129], [4.439, 0.126, 8.009], [2.0, 4.305, 12.16], [9.932, 1.533, 7.665], [9.304, 3.777, 11.832], [8.972, 9.798, 10.911], [4.434, 7.051, 12.098], [4.771, 2.489, 9.187], [2.58, 6.263, 15.996], [5.302, 4.74, 10.825], [3.667, 1.329, 8.811], [3.149, 6.58, 9.962], [2.744, 3.464, 5.737], [8.448, 7.494, 6.963], [8.769, 7.646, 13.456], [0.142, 8.91, 15.922], [3.612, 7.319, 6.693], [2.102, 5.962, 12.262], [7.721, 10.218, 6.225], [0.664, 5.128, 6.044], [2.115, 6.365, 8.742], [6.062, 6.389, 8.432], [6.191, 1.074, 14.125], [2.249, 4.91, 6.286], [8.604, 1.15, 8.518], [9.87, 1.815, 6.061], [2.915, 3.717, 10.898], [10.199, 8.906, 10.328], [7.708, 8.811, 11.188], [9.361, 3.34, 5.723], [0.924, 1.578, 5.596], [7.606, 2.42, 8.333], [9.434, 7.773, 8.241], [8.337, 8.736, 5.923], [9.957, 7.417, 9.712], [4.711, 6.505, 7.572], [5.095, 2.435, 11.844], [7.852, 10.403, 7.837], [9.306, 10.169, 12.466], [9.651, 4.77, 6.467], [9.295, 4.494, 8.04], [0.695, 6.434, 9.486], [6.132, 10.405, 5.88], [3.072, 6.178, 5.637], [9.044, 6.662, 10.838], [4.128, 8.732, 6.107], [7.008, 7.414, 7.657], [8.808, 6.131, 6.133], [6.715, 4.896, 8.421], [2.352, 7.602, 7.703], [3.551, 1.679, 15.333], [8.712, 0.802, 5.481], [3.137, 7.479, 15.032], [2.51, 1.845, 7.792], [8.804, 0.659, 10.057], [6.868, 6.436, 12.285], [0.396, 4.12, 11.775], [8.525, 1.754, 23.445], [0.464, 8.816, 17.929], [3.062, 10.493, 19.345], [1.063, 1.943, 15.98], [4.351, 3.37, 17.675], [8.495, 3.505, 21.491], [1.69, 3.717, 17.665], [9.662, 3.42, 17.771], [0.841, 8.74, 23.519], [9.828, 0.082, 17.902], [1.956, 1.765, 19.37], [6.097, 6.655, 15.356], [4.65, 5.242, 21.975], [8.529, 8.746, 23.455], [8.492, 10.493, 21.499], [6.884, 6.42, 18.185], [5.77, 3.496, 21.679], [3.28, 1.747, 23.457], [8.498, 7.004, 21.489], [8.888, 1.041, 14.837], [0.525, 6.999, 21.69], [8.406, 3.374, 19.356], [1.894, 6.834, 17.396], [6.787, 4.125, 15.449], [3.281, 8.737, 23.445], [7.239, 6.995, 23.071], [4.364, 5.297, 19.72], [9.905, 5.25, 21.976], [4.502, 7.393, 17.36], [7.352, 8.94, 19.138], [7.234, 3.5, 23.071], [3.246, 6.976, 21.497], [8.39, 7.056, 19.307], [9.321, 9.549, 14.616], [9.905, 8.745, 21.988], [3.24, 10.499, 21.5], [3.241, 3.487, 21.491], [3.279, 5.233, 23.451], [9.906, 1.748, 21.983], [0.839, 1.748, 23.513], [0.836, 5.248, 23.509], [7.237, 10.497, 23.079], [2.995, 6.848, 19.368], [8.431, 4.333, 13.106], [0.518, 3.498, 21.693], [1.99, 10.494, 23.088], [6.09, 8.743, 23.503], [0.519, 10.495, 21.705], [3.019, 3.663, 19.317], [0.079, 5.252, 17.184], [6.084, 5.246, 23.5], [9.76, 8.775, 19.828], [8.526, 5.254, 23.442], [5.797, 5.046, 17.002], [0.552, 1.855, 17.92], [4.637, 10.492, 18.126], [7.22, 1.53, 19.422], [1.989, 6.99, 23.082], [8.555, 0.018, 19.441], [9.188, 5.218, 19.791], [4.649, 1.747, 21.981], [4.415, 8.606, 19.9], [6.087, 1.753, 23.504], [9.739, 1.8, 19.846], [1.369, 5.284, 15.513], [4.657, 8.741, 21.978], [5.627, 1.874, 18.205], [5.765, 10.497, 21.694], [1.948, 8.689, 19.364], [1.989, 3.494, 23.08], [5.771, 6.992, 21.68], [1.814, 5.319, 19.646], [4.278, 1.73, 13.448], [4.953, 9.524, 15.445], [2.536, 3.489, 13.478], [0.713, 0.113, 14.03], [7.477, 9.36, 15.34], [7.766, 2.488, 14.345], [4.409, 1.829, 19.881], [9.862, 7.046, 17.948], [4.793, 7.774, 15.603], [1.892, 10.429, 17.528], [6.532, 0.96, 16.654], [2.094, 0.324, 15.516], [2.384, 8.673, 11.43], [7.856, 5.752, 14.526], [5.583, 8.726, 18.37], [3.292, 0.19, 12.813], [3.813, 5.192, 16.113], [0.03, 0.965, 12.691], [9.206, 5.467, 15.848], [6.788, 3.701, 18.221], [2.563, 3.396, 15.733]]}, "structure_after_r2SCAN": {"cell_angstrom": [10.5, 10.5, 29.0], "elements": "Si Si Si O Si O Si O O O O Si Si Si Si O O Si O Si Si O O Si O Si O O Si O O Si O Si O Si Si O Si Si Si O O O O O O O O Si O O O O Si O O O O O O O O O O O O O O O O O O Hf Hf O O O O O O O O O Hf O O O O O O O O Hf O O O Hf O Hf O O Hf O Hf Hf Hf O O O Hf O O Hf Hf O O Hf O O Hf Hf O O O Hf Hf O O Hf Hf O Hf O O O O Hf Hf O O Hf O O Sc O O O O Sc O O Ge O O Sc O Sc Sc O O Ge O O Sc", "tags": "101111000111011101011101101001101000010001110000010101001001000001010111211112112111222122212111221211221122222222112222112121111211212112121221111111111111111111111", "positions_angstrom": [[2.885, 7.192, 11.495], [4.583, 10.281, 6.406], [5.517, 6.298, 11.249], [9.34, 2.213, 12.403], [6.36, -0.114, 15.236], [8.474, 3.834, 10.367], [7.96, 3.932, 8.792], [3.571, 0.845, 5.648], [2.392, 4.998, 7.91], [1.071, 0.76, 11.517], [5.904, 7.043, 9.882], [8.111, 7.41, 11.83], [2.43, 1.911, 6.165], [2.469, 10.411, 11.52], [4.515, 3.357, 10.62], [3.168, 0.556, 10.173], [4.439, 0.126, 8.009], [2.004, 4.321, 12.092], [9.932, 1.533, 7.665], [9.335, 3.731, 11.76], [9.019, 9.795, 10.869], [4.405, 7.103, 12.096], [4.771, 2.489, 9.187], [2.32, 6.329, 15.65], [5.264, 4.79, 10.796], [3.667, 1.329, 8.811], [3.124, 6.664, 9.968], [2.744, 3.464, 5.737], [8.448, 7.494, 6.963], [8.811, 7.562, 13.281], [-0.064, 8.366, 15.668], [3.612, 7.319, 6.693], [2.076, 5.979, 12.224], [7.721, 10.218, 6.225], [0.664, 5.128, 6.044], [2.115, 6.365, 8.742], [6.062, 6.389, 8.432], [6.285, 1.135, 14.176], [2.249, 4.91, 6.286], [8.604, 1.15, 8.518], [9.87, 1.815, 6.061], [2.918, 3.732, 10.83], [10.242, 8.861, 10.342], [7.732, 8.809, 11.059], [9.361, 3.34, 5.723], [0.924, 1.578, 5.596], [7.606, 2.42, 8.333], [9.434, 7.773, 8.241], [8.337, 8.736, 5.923], [9.977, 7.394, 9.688], [4.711, 6.505, 7.572], [5.204, 2.428, 11.729], [7.852, 10.403, 7.837], [9.274, 10.156, 12.417], [9.651, 4.77, 6.467], [9.295, 4.494, 8.04], [0.688, 6.385, 9.458], [6.132, 10.405, 5.88], [3.072, 6.178, 5.637], [9.0, 6.605, 10.721], [4.128, 8.732, 6.107], [7.008, 7.414, 7.657], [8.808, 6.131, 6.133], [6.715, 4.896, 8.421], [2.352, 7.602, 7.703], [3.737, 1.771, 15.246], [8.712, 0.802, 5.481], [2.931, 7.585, 14.739], [2.51, 1.845, 7.792], [8.86, 0.656, 10.031], [6.837, 6.457, 12.196], [0.409, 4.116, 11.698], [8.26, 1.741, 23.012], [0.224, 8.725, 17.62], [2.724, 10.475, 18.959], [1.156, 1.884, 15.554], [4.051, 3.414, 17.284], [8.23, 3.492, 21.057], [1.404, 3.692, 17.31], [9.399, 3.289, 17.295], [0.575, 8.727, 23.085], [9.567, 0.002, 17.428], [1.676, 1.732, 18.908], [5.918, 6.615, 15.095], [4.384, 5.229, 21.542], [8.263, 8.733, 23.021], [8.227, 10.48, 21.065], [6.708, 6.224, 17.802], [5.504, 3.483, 21.245], [3.014, 1.734, 23.024], [8.233, 6.991, 21.056], [9.038, 1.044, 14.717], [0.26, 6.986, 21.256], [8.174, 3.302, 18.908], [1.745, 6.902, 17.073], [6.611, 4.062, 15.078], [3.016, 8.724, 23.012], [6.974, 6.982, 22.638], [4.146, 5.281, 19.324], [9.64, 5.237, 21.543], [4.335, 7.453, 17.099], [7.051, 8.848, 18.759], [6.968, 3.487, 22.638], [2.981, 6.963, 21.064], [8.11, 6.994, 18.922], [9.353, 9.281, 14.414], [9.64, 8.732, 21.554], [2.974, 10.486, 21.067], [2.975, 3.474, 21.058], [3.014, 5.22, 23.018], [9.64, 1.735, 21.55], [0.573, 1.735, 23.08], [0.57, 5.235, 23.076], [6.971, 10.484, 22.646], [2.853, 6.882, 18.935], [8.444, 4.338, 12.99], [0.252, 3.485, 21.259], [1.725, 10.481, 22.655], [5.824, 8.73, 23.069], [0.253, 10.482, 21.272], [2.731, 3.68, 18.939], [-0.118, 5.195, 16.934], [5.819, 5.234, 23.067], [9.47, 8.805, 19.423], [8.26, 5.241, 23.008], [5.59, 4.995, 16.667], [0.327, 1.756, 17.4], [4.154, 10.593, 17.604], [6.896, 1.516, 19.123], [1.723, 6.977, 22.648], [8.243, -0.0, 18.956], [8.983, 5.133, 19.348], [4.383, 1.734, 21.547], [4.198, 8.702, 19.433], [5.821, 1.74, 23.071], [9.466, 1.736, 19.4], [1.159, 5.296, 15.216], [4.392, 8.728, 21.545], [5.333, 1.846, 17.849], [5.499, 10.484, 21.261], [1.703, 8.664, 19.055], [1.724, 3.481, 22.646], [5.506, 6.979, 21.247], [1.601, 5.353, 19.182], [4.395, 1.831, 13.372], [4.934, 9.445, 15.189], [2.614, 3.505, 13.373], [0.708, -0.212, 14.006], [7.456, 9.257, 15.016], [7.864, 2.514, 14.118], [4.144, 1.817, 19.467], [9.661, 6.963, 17.7], [4.602, 7.71, 15.321], [1.603, 10.317, 17.091], [6.512, 0.424, 16.773], [2.328, 0.303, 15.193], [2.371, 8.743, 11.513], [7.678, 5.725, 14.308], [5.339, 9.006, 17.851], [3.258, 0.302, 12.889], [3.636, 5.338, 15.771], [-0.058, 0.927, 12.878], [8.983, 5.433, 15.633], [6.55, 3.542, 17.737], [2.562, 3.438, 15.54]]}, "run_times": ["melt and quench of 2 cells with the learned potential PET-MAD, 64 runs (165 atoms): 1,991 to 5,880 s each on 4 vCPUs (AMD EPYC, Intel Xeon).", "r²SCAN relaxation, 128 runs (165 atoms): 129 to 1,307 s each on 16 vCPUs (AMD EPYC, Intel Xeon).", "HSE06 single point, 4 runs (165 atoms): 437 to 1,139 s each on 16 vCPUs (AMD EPYC, Intel Xeon)."]}